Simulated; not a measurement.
{"formula": "CaCu2BS4", "space_group": "I-42m", "property": "plasma frequency and Fermi velocity", "method": {"name": "r²SCAN", "program": "The DFT code and BoltzTraP2 26.3.1", "known_error": "In our tests on 28 metals, its plasma frequencies missed the measured ones by 13% in the median and were mostly too high, most of all in the magnets Fe and FeSn, at 1.7 and 2.6 times the measured."}, "notes": ["BoltzTraP2 interpolated the bands from 150 irreducible k-points. The sums over the Fermi surface are at 300 K, without spin–orbit coupling. The plasma frequency is Drude's, unscreened. All electrons are taken to have one mean free path λ, which isn't calculated. Correlations that make electrons heavier are left out."], "structure": {"cell": {"a": 6.021, "c": 7.351}, "sites": [["Ca", "2a", 0, 0, 0], ["Cu", "4d", 0, 0.5, 0.25], ["B", "2b", 0, 0, 0.5], ["S", "8i", 0.1864, 0.1864, 0.3531]], "relaxed_in": "r²SCAN", "starting_structure": "a calculated one from the Alexandria database"}, "values": {"plasma_frequency_eV": 2.35, "rms_fermi_velocity_1e5_m_per_s": 2.57, "resistivity_times_mean_free_path_1e-16_ohm_m2": 25.7, "lowest_plasma_frequency_eV": 2.24, "highest_plasma_frequency_eV": 2.4, "resistivity_times_mean_free_path_along_best_axis_1e-16_ohm_m2": 24.5, "resistivity_times_mean_free_path_along_worst_axis_1e-16_ohm_m2": 28.4}, "ground_state": {"method": "r²SCAN", "program": "dft", "energy_above_hull_meV_per_atom": 36, "magnetic_order": "none"}, "notes_on_the_results": {"notes": ["The plasma frequency is 2.40 eV in the ab plane and 2.24 along c, with a root mean square of 2.35. On their own k-mesh, these sums have 0.53 states per eV and atom at the Fermi level.", "The resistivity times λ is 24.5 × 10⁻¹⁶ Ω m² in the ab plane and 28.4 along c, with a harmonic mean of 25.7."]}, "run_times": {"this_property": ["r²SCAN single point with band energies, 2 runs (8 atoms, 7×7×7 k-mesh): 16 s (bands at 66 k-points) and 21 s (bands at 150 k-points) on 4 vCPUs (AMD EPYC).", "r²SCAN single point with band energies (8 atoms, 7×7×7 k-mesh, bands at 320 k-points): 21 s on 16 vCPUs (AMD EPYC).", "BoltzTraP2, band interpolation and Boltzmann transport, 2 runs (8 atoms, 2 bands): 3 s (66 irreducible k-points) and 3 s (150 irreducible k-points) on 4 vCPUs (AMD EPYC).", "Together these used 8.5 vCPU-minutes."]}}